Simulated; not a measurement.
{"formula": "YScMgZn", "space_group": "P4mm", "property": "electric field gradients and quadrupole couplings", "method": {"name": "r²SCAN", "program": "dft", "known_error": "In our tests on 74 crystals, 83 quadrupole couplings of various elements lay typically 10% from the measured ones, and within 25% four times in five, though small ones can be far off."}, "notes": ["The gradients are for atoms at rest. Vzz is the tensor's principal value of largest size. A coupling is the size of eQVzz/h, for the isotope's tabulated quadrupole moment Q (Stone, IAEA, INDC(NDS)-0833, 2021)."], "caution": "Some of these results are doubtful; see the notes after them.", "values": {"sites": {"Y": {"Vzz_1e21_V_per_m2": -2.17, "asymmetry": 0.0}, "Sc": {"Vzz_1e21_V_per_m2": 1.21, "asymmetry": 0.0, "Vzz_axis": "along c", "isotope": "45Sc", "quadrupole_coupling_size_MHz": 6.44, "highest_NQR_line_MHz": 1.38}, "Mg": {"Vzz_1e21_V_per_m2": -0.21, "asymmetry": 0.0, "isotope": "25Mg", "quadrupole_coupling_size_MHz": 1.03, "highest_NQR_line_MHz": 0.309}, "Zn": {"Vzz_1e21_V_per_m2": -0.63, "asymmetry": 0.0, "isotope": "67Zn", "quadrupole_coupling_size_MHz": 1.86, "highest_NQR_line_MHz": 0.559}}}, "structure": {"cell": {"a": 3.508, "c": 7.467}, "sites": [["Y", "1a", 0, 0, 0], ["Sc", "1a", 0, 0, 0.445], ["Mg", "1b", 0.5, 0.5, 0.7022], ["Zn", "1b", 0.5, 0.5, 0.2507]], "relaxed_in": "r²SCAN", "starting_structure": "a calculated one from the Alexandria database"}, "ground_state": {"method": "r²SCAN", "program": "dft", "energy_above_hull_meV_per_atom": 34, "magnetic_order": "none"}, "notes_on_the_results": {"notes": ["At Y, Mg and Zn, a coarser mesh of k-points may change the gradient by up to a quarter, or by 0.04 × 10²¹ V/m² where it is small.", "The remaining notes are on the crystal's structure and ground state.", "No moments are counted, by the atomic spheres and the net moment, but the run that gives the ground state's energy is spin-polarised, which the real crystal may not be. Its spin density's absolute value adds up to 0.06 μB per atom. Other results here may be for a state without spin."]}, "run_times": {"this_property": ["r²SCAN single point with electric field gradients (4 atoms, 11,250 k-points): 23 s on 16 vCPUs (AMD EPYC).", "r²SCAN single point with electric field gradients (4 atoms, 4,332 k-points): 37 s on 4 vCPUs (AMD EPYC).", "Together these used 8.6 vCPU-minutes."]}}